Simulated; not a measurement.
{"guest": "As", "face": "C54-TiSi₂(131)", "about": "As in place of Si, from the face inwards. That bears on whether it gathers at the face of a growing film of TiSi2, or is buried in it. The face was cut from the crystal with a = 4.81, b = 8.27, c = 8.54 Å, with Si and Ti outermost.", "method": "Plane-wave PAW DFT in VASP 6.6.1, with its usual datasets at 450 eV. rev-vdW-DF2 made the structures, from the proposals of the learned potential PET-MAD. RPBE, BEEF-vdW and r²SCAN+rVV10 are single points on those, with all lengths scaled to each one's own lattice. The face is an ideal one, in a small cell with no other defect, and energies are electronic unless they say otherwise. The slab is Ti20Si40, 9.8 Å thick with its lowest 18 atoms held, in a cell of 0.74 nm² by 23.3 Å. Its k-mesh is 3×2 shifted for structures and 4×4 shifted for energies, which are extrapolated from a Gaussian smearing of 0.2 eV, and have a dipole correction. The slab's runs have no spin, and each state was tested for a magnet from one start in rev-vdW-DF2. Against rev-vdW-DF2's, lengths are +0.7% in RPBE, -0.1% in BEEF-vdW, -0.4% in r²SCAN+rVV10. The guest is counted from AsH3 less 3/2 H2, in the gas, and the atom that it replaces from solid Si, which needn't be in equilibrium with this compound.", "search": "One Si atom was replaced in each of 4 of its planes. At each site, PET-MAD relaxed 32 starts up to 1.5 Å off the site, and DFT the lowest one or two that stayed within 2.4 Å of it and left the other atoms on theirs. Any structure in which whole planes of the film had slid was set aside, even if lower, since these values are for the unfaulted film. The guest may be lower between the atoms, on top of the face, or where a neighbour has filled the site, none of which is sought here, and nor is any barrier.", "known_errors": ["Our check against measurements, mostly quoted ones, had only lone atoms in pure metals, with no halogen and only two on a lattice site. It added the interstitials' zero-point energies. For the deepest H's energy against the enthalpy of solution in the bulk, in 14 cases (H), rev-vdW-DF2 was off by a mean 0.11 eV (24% of their mean size), and by 21% in the changes between them, which met our mark. The first figure is 42% in RPBE, 52% in BEEF-vdW and 23% in r²SCAN+rVV10. For the face's state against the deepest, beside the enthalpy of segregation, in 15 cases (C, S, Si and H), rev-vdW-DF2 was off by a mean 0.29 eV (23% of their mean size), and by 56% in the changes between them, which missed our mark. The first figure is 25% in RPBE, 25% in BEEF-vdW and 30% in r²SCAN+rVV10. Those on a lattice site were off by 0.70 eV (50%) and 0.75 eV (79%), against measurements that we had marked beforehand as weak.", "In random samples, the differences between a case's states and tops moved by a mean 0.01 eV (1% of their mean size) and at most 0.10 eV, in 174 cases, with two more k-points each way in rev-vdW-DF2. Lone atoms' formation energies then moved by a mean 0.01 eV (1% of their mean size) and at most 0.14 eV, in 171 cases. The Bader charges' grid wasn't tested.", "Our DFT code, a second code with its own datasets, differed on the energies between states and tops by a mean 0.02 eV (1% of their mean size) and at most 0.14 eV, in 122 cases, and in r²SCAN+rVV10 by a mean 0.02 eV (1% of their mean size) and at most 0.15 eV, in 122 cases. It didn't repeat the formation energies.", "On lattice sites, a larger slab moved those differences in rev-vdW-DF2 by a mean 0.11 eV (13% of their mean size) and at most 0.53 eV, in 18 cases, and the formation energies by a mean 0.09 eV (5% of their mean size) and at most 0.59 eV, in 20 cases.", "Between the atoms, a larger slab moved those differences in rev-vdW-DF2 by a mean 0.08 eV (4% of their mean size) and at most 0.37 eV, in 9 cases, and the formation energies by a mean 0.05 eV (4% of their mean size) and at most 0.20 eV, in 9 cases.", "With three times the starts, on the same potential, 1 of 119 states and 1 of 15 tops were new or over 0.05 eV lower."], "sites": [{"site_under_the_outermost_atoms_Å": 0.0, "the_guest_lies": "in the site", "formation_energy_eV": {"rev-vdW-DF2": -1.61, "RPBE": -1.13, "BEEF-vdW": -1.48, "r²SCAN+rVV10": -1.52, "range": "0.48 eV, 33% of their mean size", "signs": "agree"}, "energy_over_that_at_4.6_Å_eV": {"rev-vdW-DF2": -0.74, "RPBE": -0.8, "BEEF-vdW": -0.84, "r²SCAN+rVV10": -0.79, "range": "0.10 eV, 13% of their mean size", "signs": "agree"}, "in_rev-vdW-DF2": {"move_off_the_site_Å": 0.22, "height_over_the_clean_face's_outermost_atoms_Å": 0.21, "nearest_neighbours_Å": {"Ti": [2.54, 2.6, 2.75, 2.83], "Si": [2.61, 2.95, 3.0]}, "bader_charge_e": -0.87, "largest_move_of_a_film_atom_Å": 0.18, "it_and_its_neighbours_Å": "As 0.00 0.00 0.21; Ti 0.70 2.30 -0.62; Ti -1.36 -2.06 -0.60; Si 1.32 -2.09 -0.63; Ti 2.74 -0.06 -0.09; Ti -1.34 0.59 -2.21; Si -2.94 0.04 -0.09; Si 1.40 0.59 -2.37"}}, {"site_under_the_outermost_atoms_Å": 0.5, "the_guest_lies": "in the site", "formation_energy_eV": {"rev-vdW-DF2": -1.21, "RPBE": -0.7, "BEEF-vdW": -1.02, "r²SCAN+rVV10": -1.07, "range": "0.51 eV, 51% of their mean size", "signs": "agree"}, "energy_over_that_at_4.6_Å_eV": {"rev-vdW-DF2": -0.33, "RPBE": -0.37, "BEEF-vdW": -0.39, "r²SCAN+rVV10": -0.35, "range": "0.06 eV, 17% of their mean size", "signs": "agree"}, "in_rev-vdW-DF2": {"move_off_the_site_Å": 0.21, "height_over_the_clean_face's_outermost_atoms_Å": -0.34, "nearest_neighbours_Å": {"Ti": [2.56, 2.61, 2.67, 2.89], "Si": [2.57, 2.61, 3.0, 3.05, 3.09]}, "bader_charge_e": -0.78, "largest_move_of_a_film_atom_Å": 0.17, "it_and_its_neighbours_Å": "As 0.00 0.00 -0.34; Ti -1.51 2.05 -0.08; Si -0.89 -2.38 0.07; Ti 0.60 -1.66 -2.26; Si 1.36 2.21 -0.04; Ti 2.65 0.03 -0.63; Ti -1.43 0.66 -2.76; Si 1.33 0.70 -2.93; Si -3.04 0.07 -0.56; Si 2.00 -2.33 -0.02"}}, {"site_under_the_outermost_atoms_Å": 2.8, "the_guest_lies": "in the site", "formation_energy_eV": {"rev-vdW-DF2": -0.82, "RPBE": -0.26, "BEEF-vdW": -0.56, "r²SCAN+rVV10": -0.65, "range": "0.56 eV, 98% of their mean size", "signs": "agree"}, "energy_over_that_at_4.6_Å_eV": {"rev-vdW-DF2": 0.06, "RPBE": 0.07, "BEEF-vdW": 0.07, "r²SCAN+rVV10": 0.08, "range": "0.02 eV, of values near zero", "signs": "agree"}, "in_rev-vdW-DF2": {"move_off_the_site_Å": 0.02, "height_over_the_clean_face's_outermost_atoms_Å": -2.8, "nearest_neighbours_Å": {"Ti": [2.54, 2.57, 2.66, 2.73, 2.82], "Si": [2.57, 2.62, 2.73, 2.88, 2.89]}, "bader_charge_e": -0.85, "largest_move_of_a_film_atom_Å": 0.16, "it_and_its_neighbours_Å": "As 0.00 0.00 -2.80; Ti 0.65 -1.70 -4.58; Si 1.37 2.11 -2.31; Ti -1.42 2.08 -2.30; Si -0.81 -2.44 -2.29; Ti -1.42 -0.62 -0.64; Si 1.25 -0.59 -0.44; Ti 2.73 0.02 -2.81; Ti -1.39 0.67 -5.15; Si -2.88 0.05 -2.89; Si 1.38 0.68 -5.24"}}, {"site_under_the_outermost_atoms_Å": 4.6, "the_guest_lies": "in the site", "formation_energy_eV": {"rev-vdW-DF2": -0.87, "RPBE": -0.33, "BEEF-vdW": -0.63, "r²SCAN+rVV10": -0.73, "range": "0.54 eV, 84% of their mean size", "signs": "agree"}, "in_rev-vdW-DF2": {"move_off_the_site_Å": 0.03, "height_over_the_clean_face's_outermost_atoms_Å": -4.56, "nearest_neighbours_Å": {"Ti": [2.54, 2.55, 2.72, 2.73, 2.78], "Si": [2.62, 2.64, 2.74, 2.87, 2.89]}, "bader_charge_e": -0.84, "largest_move_of_a_film_atom_Å": 0.12, "it_and_its_neighbours_Å": "As 0.00 0.00 -4.56; Ti 0.69 2.36 -5.16; Ti -1.39 -2.04 -5.16; Si -0.76 1.79 -2.79; Si 1.42 -2.12 -5.20; Ti -1.41 -0.62 -2.31; Ti 2.73 -0.01 -4.58; Si 1.35 -0.68 -2.26; Ti -1.39 0.64 -6.88; Si -2.87 0.01 -4.60; Si 1.37 0.67 -7.00"}}], "run_times": ["rev-vdW-DF2 single points on a crystal at several volumes in VASP, 2 runs (2 to 6 atoms): 395 to 784 s each on 16 vCPUs (AMD EPYC).", "RPBE single points on a crystal at several volumes in VASP, 2 runs (2 to 6 atoms): 23 to 281 s each on 16 vCPUs (AMD EPYC).", "BEEF-vdW single points on a crystal at several volumes in VASP, 2 runs (2 to 6 atoms): 395 to 917 s each on 16 vCPUs (AMD EPYC).", "r²SCAN+rVV10 single points on a crystal at several volumes in VASP, 2 runs (2 to 6 atoms): 367 to 1,004 s each on 16 vCPUs (AMD EPYC).", "a search with the learned potential PET-MAD, 5 runs (60 atoms): 35 to 58 s each on 16 vCPUs (AMD EPYC, Intel Xeon).", "rev-vdW-DF2 relaxation of a slab in VASP, with the learned potential PET-MAD choosing the steps, 6 runs (60 atoms): 813 to 1,246 s each on 16 vCPUs (AMD EPYC, Intel Xeon).", "rev-vdW-DF2 single point on a slab in VASP, with Bader's charges by critic2, 5 runs (60 atoms): 597 to 978 s each on 16 vCPUs (AMD EPYC, Intel Xeon).", "RPBE, BEEF-vdW and r²SCAN+rVV10 single points on a slab in VASP, 5 runs (60 atoms): 2,307 to 4,777 s each on 16 vCPUs (AMD EPYC, Intel Xeon).", "rev-vdW-DF2 test for spin in VASP, 5 runs (60 atoms): 1,679 to 2,866 s each on 16 vCPUs (AMD EPYC, Intel Xeon).", "rev-vdW-DF2 relaxation of a molecule, and its single points in four functionals, in VASP, 2 runs (2 to 4 atoms): 132 to 254 s each on 16 vCPUs (AMD EPYC)."]}